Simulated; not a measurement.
{"material": "amorphous As₄₃Te₅₇", "family": "selector and phase-change alloys", "design": {"base": "Te", "second": "As", "second_percent": 43, "third": null, "third_percent": 0, "fourth": null, "fourth_percent": 0}, "nominal_atomic_percent": {"As": 43.0, "Te": 57.0}, "method": "One cell of this glass, which learned potentials quenched from the melt and DFT then relaxed. One cell's values scatter about the glass's. The melts were cooled under a load, which was chosen to bring six trial glasses near their measured densities. So fast a quench leaves more disorder than a real glass has, and the composition may really crystallise or unmix. VASP then calculated the cells in r²SCAN+rVV10 at one k-point, without spin. A cell counts as relaxed if no force is over 0.15 eV/Å. A learned potential proposes how the ions follow a strain or a field, and directions in which it slides are pinned. That can leave one cell's modulus a fifth too high. The moduli are Voigt's averages, an upper bound. Neighbours are counted within 0.4 Å of the sum of their covalent radii but not across four-membered rings, and their means are over the atoms. The mean bond length averages each kind of bond's median. The formation energy is from the elements' crystals and molecules, whose runs had their own cutoff and k-meshes, with no correction. The electrons' responses are plain r²SCAN's. The spectrum is of independent electrons on a finer mesh, with the empty bands raised by HSE06's shift. Tauc's line is fitted where α is 100,000 to 400,000 per cm. The index is at 1550 nm, from that spectrum alone. The index leaves out the defects' absorption, below the Tauc gap or under 0.25 eV in r²SCAN. A nearly gapless cell's index can be a fifth from the others'.", "check_against_measurements": {"summary": "Against measurements on chalcogenide films and glasses, this method's mean error, and its root-mean-square error in a change, were: density 3% low and 4% (32 cases, and 1 with no value); Young's modulus 14% low and 20% (32 cases); index 7% high and 11% (18 cases); dielectric constant κ 4% high and 24% (8 cases, and 2 with no value); Tauc gap 22% low and 29% (27 cases). Over amorphous materials of all sorts, they were 1% high and 2% for 50 bond lengths, and 1% high and 13% for 53 coordination numbers. Between like materials the Tauc gap did no better than predicting no change. There were too few cases to judge dielectric constant κ. No formation energy or thermal conductivity was compared.", "properties": {"density": {"bar": "met", "least_change_taken_as_resolved": "10%"}, "Young's modulus": {"bar": "missed, with an error in a change of 20%, against a bar of 13% and 44% for predicting no change", "least_change_taken_as_resolved": "22%"}, "refractive index": {"bar": "missed, with an error in a change of 11%, against a bar of 3.5% and 22% for predicting no change", "least_change_taken_as_resolved": "13%"}, "mean bond length": {"bar": "missed, with an error in a change of 2.7% among films, against a bar of 2% and 22% for predicting no change", "least_change_taken_as_resolved": "4%"}, "mean coordination number": {"bar": "missed, with an error in a change of 13% (15% among films), against a bar of 10% and 69% for predicting no change", "least_change_taken_as_resolved": "17%"}}, "failed": {"Tauc gap, between like materials": "an error in a change of 29%, against a bar of 9% and 24% for predicting no change"}}, "atoms_in_the_cell": {"As": 44, "Te": 58}, "density_g_per_cm3": 5.372, "youngs_modulus_gpa": 20.909, "mean_coordination": 2.412, "mean_bond_length_angstrom": 2.637, "formation_energy_ev_per_atom": 0.118, "refractive_index": 4.301, "tauc_gap_ev": 0.803, "bulk_modulus_gpa": 16.742, "shear_modulus_gpa": 8.093, "hse06_gap_between_levels_at_gamma_ev": 0.342, "failures": ["It gave no response to a field. Its gap in r²SCAN is under 0.25 eV, which is too narrow for a finite field."], "structure_from_the_learned_potential": {"cubic_cell_side_angstrom": 14.751, "positions_angstrom": {"As": [[1.498, 10.534, 10.992], [11.571, 1.709, 1.301], [12.448, 9.324, 11.091], [11.005, 4.93, 1.298], [6.558, 13.558, 11.465], [7.392, 6.363, 2.955], [0.432, 13.936, 6.91], [7.836, 13.15, 2.667], [10.568, 7.341, 1.552], [13.107, 8.605, 8.83], [9.579, 11.824, 8.114], [6.4, 8.763, 6.414], [9.61, 3.08, 8.477], [9.713, 0.023, 11.355], [1.524, 9.687, 5.222], [7.982, 5.43, 13.385], [14.55, 9.405, 12.378], [4.641, 8.667, 9.639], [13.588, 6.114, 9.097], [6.279, 14.298, 7.75], [0.739, 12.875, 10.849], [12.405, 14.184, 0.806], [12.028, 11.695, 8.07], [3.046, 9.861, 3.264], [4.507, 12.16, 11.474], [4.2, 14.398, 6.392], [11.915, 2.93, 7.629], [4.103, 8.312, 7.246], [13.817, 0.945, 3.911], [10.149, 3.638, 10.829], [9.059, 0.814, 5.387], [1.235, 0.152, 4.798], [7.52, 12.775, 5.123], [2.979, 13.942, 10.609], [10.18, 2.107, 14.037], [12.427, 5.354, 7.053], [10.129, 5.828, 7.733], [6.331, 8.375, 3.957], [12.397, 11.746, 10.533], [14.61, 0.331, 1.613], [0.517, 5.242, 13.847], [0.306, 13.351, 13.236], [13.432, 6.9, 13.985], [4.229, 5.832, 7.256]], "Te": [[12.781, 8.094, 5.373], [13.487, 11.347, 13.845], [7.537, 3.558, 11.647], [13.122, 2.812, 10.661], [9.27, 9.442, 9.22], [4.661, 5.283, 9.815], [3.979, 0.822, 2.647], [10.48, 6.237, 10.326], [5.438, 11.176, 9.213], [6.392, 4.41, 4.361], [10.263, 10.848, 0.418], [0.667, 7.172, 5.061], [0.857, 1.362, 8.33], [9.679, 0.355, 8.661], [2.52, 12.619, 14.461], [8.981, 14.522, 14.353], [1.194, 12.733, 3.336], [12.192, 0.651, 12.119], [1.806, 6.45, 11.901], [11.66, 5.002, 13.5], [6.851, 7.21, 9.871], [9.845, 6.494, 3.945], [8.329, 1.019, 2.895], [0.686, 9.779, 8.598], [11.381, 12.727, 2.683], [6.79, 1.762, 6.453], [5.913, 0.878, 9.973], [8.342, 9.965, 2.197], [3.936, 7.366, 3.589], [9.758, 8.266, 6.687], [10.624, 2.923, 5.176], [13.195, 7.244, 1.862], [12.321, 14.32, 7.807], [14.05, 10.875, 4.401], [6.834, 5.654, 6.881], [5.478, 5.92, 14.122], [3.057, 8.585, 14.169], [1.366, 9.896, 1.153], [2.009, 6.006, 1.15], [9.669, 11.368, 5.481], [13.819, 2.423, 0.166], [5.179, 13.142, 2.139], [1.781, 4.181, 10.218], [6.87, 10.123, 12.955], [2.614, 12.617, 7.601], [1.115, 5.718, 7.771], [9.918, 12.13, 11.374], [8.593, 3.873, 0.766], [14.133, 3.528, 4.066], [9.286, 8.891, 13.17], [6.24, 0.169, 13.653], [3.231, 2.051, 7.044], [3.116, 0.315, 13.06], [5.87, 9.521, 0.716], [1.922, 3.784, 2.942], [5.124, 2.895, 1.236], [4.164, 3.592, 13.397], [5.435, 11.162, 5.376]]}}, "structure_relaxed_by_dft": {"cubic_cell_side_angstrom": 14.898, "positions_angstrom": {"As": [[1.59, 10.635, 11.276], [11.629, 1.677, 1.337], [12.631, 9.522, 11.025], [11.116, 4.975, 1.396], [6.711, 13.583, 11.519], [7.376, 6.381, 2.822], [0.373, 13.93, 6.883], [7.876, 13.435, 2.711], [10.634, 7.365, 1.57], [13.487, 8.756, 8.847], [9.644, 11.942, 8.192], [6.461, 9.133, 6.245], [9.751, 3.162, 8.579], [9.975, 14.878, 11.512], [1.381, 9.752, 5.272], [8.123, 5.463, 13.465], [14.636, 9.52, 12.471], [4.776, 8.888, 9.577], [13.727, 6.241, 9.275], [6.298, 14.459, 7.747], [0.806, 12.954, 10.894], [12.577, 14.347, 0.786], [12.092, 11.985, 8.095], [2.952, 9.875, 3.323], [4.598, 12.233, 11.476], [4.145, 14.585, 6.462], [12.007, 3.016, 7.666], [4.225, 8.53, 7.179], [13.912, 0.903, 4.002], [10.265, 3.747, 10.942], [9.02, 0.913, 5.494], [1.184, 14.894, 4.773], [7.524, 13.01, 5.193], [3.055, 14.048, 10.651], [10.189, 1.988, 14.236], [12.669, 5.541, 7.118], [10.334, 5.884, 7.796], [6.3, 8.416, 3.788], [12.581, 11.975, 10.532], [14.713, 0.411, 1.667], [0.54, 5.246, 14.157], [0.365, 13.49, 13.295], [13.609, 6.944, 14.29], [4.368, 6.022, 7.225]], "Te": [[12.745, 8.083, 5.529], [13.695, 11.494, 13.976], [7.652, 3.576, 11.746], [13.264, 3.014, 10.974], [9.421, 9.523, 9.237], [4.721, 5.623, 9.811], [3.931, 0.784, 2.624], [10.535, 6.321, 10.395], [5.578, 11.382, 9.181], [6.38, 4.436, 4.276], [10.416, 10.981, 0.444], [0.557, 7.247, 5.248], [0.71, 1.226, 8.294], [9.683, 0.391, 8.905], [2.617, 12.777, 14.475], [9.03, 14.522, 14.645], [1.036, 12.771, 3.197], [12.505, 0.619, 12.142], [1.863, 6.443, 12.228], [11.828, 5.045, 13.733], [6.908, 7.342, 9.92], [9.793, 6.539, 3.95], [8.201, 1.18, 3.055], [1.061, 9.598, 8.935], [11.523, 12.92, 2.685], [6.86, 1.899, 6.683], [6.108, 0.794, 10.079], [8.427, 10.228, 2.218], [3.887, 7.412, 3.699], [9.764, 8.308, 6.722], [10.626, 3.035, 5.32], [13.243, 7.159, 2.039], [12.217, 14.633, 7.811], [14.101, 10.914, 4.284], [6.9, 5.616, 6.73], [5.633, 5.982, 14.156], [3.157, 8.616, 14.328], [1.377, 9.85, 1.133], [2.089, 5.937, 1.287], [9.641, 11.53, 5.563], [13.888, 2.584, 0.368], [5.218, 13.278, 2.122], [1.531, 4.127, 10.543], [6.938, 10.283, 13.102], [2.615, 12.722, 7.594], [1.133, 5.613, 8.143], [10.153, 12.252, 11.556], [8.704, 3.858, 0.683], [14.417, 3.447, 4.312], [9.367, 9.024, 13.375], [6.412, 0.041, 13.741], [3.109, 2.037, 7.156], [3.203, 0.264, 13.092], [5.978, 9.664, 0.723], [2.013, 3.763, 3.134], [5.432, 2.628, 1.221], [4.391, 3.595, 13.622], [5.434, 11.353, 5.219]]}}, "run_times": ["melt and quench on a learned NEP in LAMMPS, and an anneal on PET-MAD-S 1.6, 6 runs (98 to 102 atoms): 729 to 1,233 s each on 4 vCPUs (AMD EPYC, Intel Xeon).", "r²SCAN+rVV10 relaxation in VASP, 6 runs (98 to 102 atoms): 790 to 4,372 s each on 16 vCPUs (AMD EPYC, Intel Xeon).", "r²SCAN response to a field in VASP, with no result, 2 runs: 109 to 7,021 s each on 16 vCPUs (AMD EPYC).", "r²SCAN+rVV10 elastic constants in VASP, 6 runs (98 to 102 atoms): 872 to 1,574 s each on 16 vCPUs (AMD EPYC).", "HSE06 levels in VASP, 4 runs (98 to 102 atoms): 179 to 279 s each on 16 vCPUs (AMD EPYC, Intel Xeon).", "r²SCAN optical spectrum in VASP, 4 runs (98 to 102 atoms): 522 to 1,935 s each on 16 vCPUs (AMD EPYC, Intel Xeon).", "r²SCAN response to a field in VASP, 2 runs (98 to 102 atoms): 3,325 to 4,413 s each on 16 vCPUs (AMD EPYC).", "r²SCAN+rVV10 force constants in VASP, 2 runs (98 to 102 atoms): 863 to 988 s each on 16 vCPUs (AMD EPYC, Intel Xeon)."]}